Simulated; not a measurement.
{"formula": "MnSn2F6", "space_group": "C2/c", "property": "magnetocrystalline anisotropy and orbital moments", "method": {"name": "r²SCAN with spin–orbit coupling, in the projected form, by second variation", "program": "dft", "known_error": "On insulators with first-row d³ or high-spin d⁵ ions in our tests, it missed the measured anisotropy by up to 0.35 meV per magnetic atom. On eight of those in the DFT code, second variation missed by up to 0.13 meV, which was half of that crystal's measured value, and gave the wrong sign for one with a tiny anisotropy. r²SCAN has no unique form for spins that can tilt. On 60 random magnets with small cells, in the DFT code but with older PAW data and coarser k-meshes, the spin–orbit part in its multicollinear form, which we trust less, differed from the projected form's by a median of 21%, and had the other sign for 6. In the projected form, second variation came within 10% of self-consistent runs for 56 of the 58 of those that had both."}, "notes": ["These values belong to the calculated collinear order, which may well not be the real one, and another order would have others.", "The anisotropy is for 0 K, and includes the dipolar energy.", "An element's sites are numbered as they come in the structure.", "The remaining notes are on the crystal's structure and ground state.", "In our tests on five chlorides and bromides, the gap in r²SCAN with a U was up to 1.5 eV too narrow. We have tested no fluoride, whose gap may be several eV too narrow.", "r²SCAN+U+rVV10 can choose the wrong magnetic order, or give one to a crystal that really has none."], "caution": "Some of these results are doubtful; see the notes after them.", "values": {"anisotropy_constant_MJ_per_m3": 0.033, "anisotropy_energy_meV_per_magnetic_atom": 0.032, "easy_axis": "[−0.36 0 1]", "hard_axis": "[0.80 0 1]", "direction_is_clear_of_the_known_error": false, "spin_magnetisation_T": 0.37}, "structure": {"cell": {"a": 9.199, "b": 13.204, "c": 5.283, "beta": 100.57}, "sites": [["Mn", "4e", 0, 0.0842, 0.25], ["Sn", "8f", 0.1829, 0.3986, 0.0384], ["F", "8f", 0.1206, 0.4336, 0.6398], ["F", "8f", 0.1267, 0.1794, 0.0767], ["F", "8f", 0.1441, 0.0172, 0.5661]], "relaxed_in": "r²SCAN+U+rVV10 (U = 1.7 eV on Mn)", "starting_structure": "a calculated one from the Alexandria database"}, "ground_state": {"method": "r²SCAN+U+rVV10", "program": "dft", "energy_above_hull_meV_per_atom": 87, "magnetic_order": "ferromagnetic", "kind_of_order_is_decided_in_this_method": false}, "notes_on_the_results": {"notes": ["Spin–orbit coupling is added to the collinear state by second variation. In r²SCAN the spin moments within atomic spheres are Mn 4.16, F2 0.04, F3 0.05 μB. This calculation leaves out the U, so its moments and gap differ from the ground state's. Without spin–orbit coupling, and on a rough k-mesh, the gap is about 3.3 eV.", "The easiest direction comes out as [−0.36 0 1]. Spins along b cost 0.0323 meV per magnetic atom more, and along [0.80 0 1], the hardest, 0.1045. The barrier between the first two is K = 0.0328 MJ/m³. K is less than semilocal functionals usually miss by in an insulator, so which direction is easier isn't settled.", "In meV per magnetic atom, the energy along b less that along [−0.36 0 1] is made of +0.0121 from spin–orbit coupling in second variation and +0.0202 from the dipolar fields between the atoms (without a sample's shape). Half the change in each element's spin–orbit energy is Mn +0.0149, Sn +0.0013, F −0.0037. That splits what two elements cause together equally between them, and would add up to the first part if second order were exact.", "Orbital moments projected on orthogonalised (Löwdin) atomic orbitals are all under 0.002 μB.", "The anisotropy field 2|K|/M would be 0.223 T and the hardness 0.55, but no field, magnetic hardness or energy product is given as a value, since K's sign isn't settled.", "The dipolar part is summed over the spin density of the run without spin–orbit coupling. It leaves out each atom's field on itself, taking an atom to be all the points that lie nearest to it. With touching spheres as the atoms, it would be +0.0109 meV per magnetic atom, in place of +0.0202.", "In its projected form, r²SCAN sees the spin density only along the direction that is being tested, so a tilt of the spins away from that direction has no exchange field.", "The finest k-mesh has 288 points, with a smearing of 0.05 eV. The directions are compared by their free energies at that smearing. The PAW data and the cutoff, of 627 eV, are the defaults of the DFT code.", "The remaining notes are on the crystal's structure and ground state.", "The magnetic order is undecided, since the lowest states are too close to rank with confidence.", "The gap depends on the order: in r²SCAN+U+rVV10 and on the same k-points, another state, with opposed spins and no net moment, has a gap that is 0.15 eV wider."]}, "run_times": {"this_property": ["r²SCAN single point (18 atoms, 36 k-points, spin-polarised): 32 s on 4 vCPUs (Intel Xeon).", "NumPy and SciPy, dipolar sum over the spin density: 28 s on 4 vCPUs (Intel Xeon).", "r²SCAN single point with force-theorem magnetic anisotropy, continued from the converged state (18 atoms, 36 k-points, 288-point k-mesh for the non-self-consistent bands, spin-polarised): 4.3 min on 4 vCPUs (Intel Xeon).", "Together these used 21 vCPU-minutes."]}}